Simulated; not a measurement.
{"formula": "SrZn(CO3)2", "space_group": "R-3", "property": "infrared spectrum", "method": {"name": "r²SCAN, from the harmonic vibrations at Γ and the Born charges", "program": "dft", "known_error": "In our tests of r²SCAN on 200 measured infrared and Raman lines of 41 crystals, half of the frequencies were within 1.6% and nine in ten within 7%, soft ones worst, but no intensity was compared with a measurement."}, "notes": ["By symmetry, the optical modes are 4Ag + 4Eg, seen in Raman spectra alone; and 5Au + 5Eu, seen in infrared spectra alone.", "Only a few kinds of bond are examined in naming a mode's motion, so it may also stretch others.", "The lines are at their harmonic, transverse frequencies. Stability away from Γ wasn't calculated. Intensities are areas, averaged over directions and for a mole of the formula as it's written. A relative one has the largest as 100, and is null where symmetry forbids the line. Brackets give the direction of the field that is absorbed. Only the main shares of the kinetic energy are given.", "The remaining notes are on the crystal's structure and ground state.", "The gap in r²SCAN is typically 20 to 30% too narrow, by our tests."], "structure": {"cell": {"a": 4.907, "c": 16.633}, "sites": [["Sr", "3a", 0, 0, 0], ["Zn", "3b", 0, 0, 0.5], ["C", "6c", 0, 0, 0.239], ["O", "18f", 0.0503, 0.2836, 0.241]], "relaxed_in": "r²SCAN", "starting_structure": "a calculated one, made by putting other elements into a structure from the Materials Project or the Crystallography Open Database and relaxing it with the learned potential PET-OMat"}, "values": {"infrared_active_lines": 10, "strongest_line_cm-1": 1411, "its_intensity_km_per_mol": 6021, "total_intensity_km_per_mol": 7484, "highest_polar_longitudinal_frequency_cm-1": 1560, "lines": [{"frequency_cm-1": 80, "symmetry": "Au (∥ c)", "relative_intensity": 2, "raman_active": false, "kinetic_energy": "O 68%, Sr 25%"}, {"frequency_cm-1": 103, "symmetry": "Eu (⊥ c)", "relative_intensity": 3, "raman_active": false, "kinetic_energy": "Sr 44%, O 44%"}, {"frequency_cm-1": 140, "symmetry": "Eg", "relative_intensity": null, "raman_active": true, "kinetic_energy": "O 86%", "motion": "shifts CO₃ groups"}, {"frequency_cm-1": 167, "symmetry": "Eu (⊥ c)", "relative_intensity": 5, "raman_active": false, "kinetic_energy": "Zn 54%, O 29%, Sr 16%"}, {"frequency_cm-1": 179, "symmetry": "Ag", "relative_intensity": null, "raman_active": true, "kinetic_energy": "O 94%", "motion": "turns CO₃ groups"}, {"frequency_cm-1": 210, "symmetry": "Au (∥ c)", "relative_intensity": 0, "raman_active": false, "kinetic_energy": "Zn 62%, Sr 33%"}, {"frequency_cm-1": 275, "symmetry": "Eu (⊥ c)", "relative_intensity": 8, "raman_active": false, "kinetic_energy": "O 75%", "motion": "turns CO₃ groups"}, {"frequency_cm-1": 277, "symmetry": "Eg", "relative_intensity": null, "raman_active": true, "kinetic_energy": "O 96%", "motion": "turns CO₃ groups"}, {"frequency_cm-1": 284, "symmetry": "Au (∥ c)", "relative_intensity": 3, "raman_active": false, "kinetic_energy": "O 71%", "motion": "stretches Zn–O"}, {"frequency_cm-1": 349, "symmetry": "Ag", "relative_intensity": null, "raman_active": true, "kinetic_energy": "O 82%, C 18%", "motion": "shifts CO₃ groups"}, {"frequency_cm-1": 709, "symmetry": "Eg", "relative_intensity": null, "raman_active": true, "kinetic_energy": "O 93%", "motion": "bends CO₃ groups"}, {"frequency_cm-1": 712, "symmetry": "Eu (⊥ c)", "relative_intensity": 0, "raman_active": false, "kinetic_energy": "O 92%", "motion": "bends CO₃ groups"}, {"frequency_cm-1": 856, "symmetry": "Au (∥ c)", "relative_intensity": 2, "raman_active": false, "kinetic_energy": "C 78%, O 22%", "motion": "bends CO₃ groups"}, {"frequency_cm-1": 863, "symmetry": "Ag", "relative_intensity": null, "raman_active": true, "kinetic_energy": "C 76%, O 24%", "motion": "bends CO₃ groups"}, {"frequency_cm-1": 1097, "symmetry": "Au (∥ c)", "relative_intensity": 0, "raman_active": false, "kinetic_energy": "O 100%", "motion": "stretches C–O symmetrically"}, {"frequency_cm-1": 1100, "symmetry": "Ag", "relative_intensity": null, "raman_active": true, "kinetic_energy": "O 100%", "motion": "stretches C–O symmetrically"}, {"frequency_cm-1": 1411, "symmetry": "Eu (⊥ c)", "relative_intensity": 100, "raman_active": false, "kinetic_energy": "C 73%, O 26%", "motion": "stretches C–O antisymmetrically"}, {"frequency_cm-1": 1420, "symmetry": "Eg", "relative_intensity": null, "raman_active": true, "kinetic_energy": "C 75%, O 25%", "motion": "stretches C–O antisymmetrically"}]}, "ground_state": {"method": "r²SCAN", "program": "dft", "energy_above_hull_meV_per_atom": 23, "magnetic_order": "none"}, "notes_on_the_results": {"notes": ["The Born charges, as means over directions and each element's atoms, are 2.54 for Sr, 2.49 for Zn, 2.27 for C and −1.60 for O. A line's dipole needn't follow from the mean Born charges, since their principal values run from 0.26 to 3.28 for C and from −2.66 to −0.81 for O."]}, "run_times": {"this_property": ["r²SCAN DFPT Γ-point phonons, permittivity and Born charges with their ground state (10 atoms, 81 k-points, further k-points of its own for the field's response): 16 s on 16 vCPUs (Intel Xeon)."]}}